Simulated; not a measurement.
{"fragment": "WOF4", "formula": "WOF4", "covered_by": "Si*, 18 in the cell, or 14.5 a nm²", "face": "tetragonal WSi₂(112)", "about": "Part of a network of reactions for the thermal atomic layer deposition of WSi2 on itself. The slab was cut from the crystal at rev-vdW-DF2's lattice (a = 3.226, c = 7.858 Å), and is 8.4 Å thick, with its lowest 57% of atoms held and Si outermost. In rev-vdW-DF2 it had the lowest surface energy of 19 endings of 9 low-index faces that aren't polar, each in its smallest cell, at chemical potentials midway between those of the film's equilibria with its two neighbouring solids. In rev-vdW-DF2's tests of this slab with Cl, CO and an adatom, a finer k-mesh than the energies' moved an energy of adsorption by up to 0.005 eV (0.3%), a wider cell (where the site was the same) by 0.04 eV (2.4%), and more held layers by 0.09 eV (5.5%), where the percentages are of those energies' mean size. Its outer atoms shift off their symmetric places, in patterns that lie within 0.02 eV a cell of one another. The film is taken to be this form of the crystal, though it may grow in another, or be amorphous.", "method": "Plane-wave PAW DFT in our DFT code. rev-vdW-DF2 made the structures and vibrations, from starts that learned potentials proposed, and r²SCAN+rVV10, optB88-vdW and RPBE are single points on those structures. optB88-vdW is close kin to rev-vdW-DF2, so their agreement shows little. RPBE has no dispersion, so it binds large fragments too weakly, to the slab and to each other. A star marks what is adsorbed. Energies are electronic, with no zero-point energy unless they say so. PET-MAD ran with D3 dispersion. The slab is W24Si60, with its lowest 48 atoms held, in a cell of 1.24 nm² by 27.5 Å, with a dipole correction. Its k-mesh is 2×2 shifted for structures and 3×3 for energies, which are extrapolated from a Gaussian smearing of 0.2 eV. Each energy had a search for lower electronic states. rev-vdW-DF2's also tested for a magnet, and the other methods have spin only where it found one. In a bond or a structure the slab's atoms are marked (s) and the layer's (l), and z is from the slab's highest atom under the layer alone. Atoms count as bonded within 1.22 times the sum of their covalent radii plus 0.1 Å, and hollows of different stacking aren't told apart. Wavenumbers are with the slab held still, so by the reduced mass the stretch of a bond to one of its atoms is too low, by up to about half where that atom is much the lighter. The layer is held still too, so the stretch of a heavy atom's bond to one of its light atoms can be several times too low. The layer serves as the surface. Its atoms stay near their places in the lowest arrangement found in which all touch the slab, and none of the slab's moves by over about 1.8 Å. Each energy is taken against that layer alone. Whatever the equation names is added to the whole layer. Whether such a layer would form, or last at a process's temperature, isn't tested here.", "the_layer_alone_in_rev-vdW-DF2": {"copies_by_their_bonds": {"Si to 1 Si": 7, "Si to 2 Si and 1 W": 6, "Si to 2 Si": 2, "Si to 1 Si and 1 W": 1, "Si to 3 Si and 1 W": 1, "Si to 3 Si": 1}, "contacts_of_bonding_length_between_copies": {"Si–Si": 27}, "it_rebuilds_the_face": "It moves atoms of the slab by up to about 1.4 Å."}, "known_errors": ["Against 9 binding energies of H, O and small molecules on Ru, Rh and Ir, derived from measurements, the mean absolute error was 0.33 eV (29% of the mean size) in rev-vdW-DF2, 0.49 (43%) in r²SCAN+rVV10, 0.33 (29%) in optB88-vdW and 0.29 (25%) in RPBE. In rev-vdW-DF2, all of them were too strong. RPBE's error is mostly that of NH₃ and two alkanes, which it binds too weakly or not at all. In rev-vdW-DF2, 7 differences between them of over 0.2 eV (0.61 on average) were 25% off, and 100% had the right sign. So rev-vdW-DF2 missed our pass mark (0.2 eV and 25%, with differences under 50% off and 85% right in sign). Trends between faces are barely tested. No measured case had a halogen, a precursor or a large ligand, or was on Mo or a compound.", "In all 26 whole reactions that were checked against tabulated enthalpies (of metal halides, carbonyls and RuO₄), all four methods put the way from the gaseous precursor to the film too far uphill, by a mean 1.6 to 1.9 eV a molecule (47% to 57% of the mean size). Their spread doesn't show this error, and how it's shared among the steps is unknown.", "That check is of clean faces. Among spectators only two values were checked, water's binding among O on Ru and CO's barrier to burning among O on Rh (with 0.44 of a layer, against the measured 0.5), and the mean absolute error was 0.18 eV (20% of the mean size) in rev-vdW-DF2, 0.33 (37%) in r²SCAN+rVV10, 0.18 (21%) in optB88-vdW and 0.27 (30%) in RPBE. These are too few for a pass.", "A lower arrangement may exist. A fragment that is no step's reactant has seldom had such a start.", "Of 161 random states and tops on covered faces, a search twice as long from another seed found one lower by over 0.1 eV for 29 (18%), by 1.12 eV at most, and only a higher one for 25. It found one for 1 of the 2 that had none.", "In 14 random cases with no spin in the narrower cells, VASP's r²SCAN+rVV10 gave the saddles' heights over their two ends within 0.008 eV of this program's on average (1.0% of their mean size), and 0.04 eV at worst."], "search": "The learned potential PET-MAD relaxed 112 starts, and then 96 changes to the lowest. The starts brought the free molecule down onto the layer, so a lower form may lie behind a barrier. Another learned potential relaxed the lowest again, with more starts. DFT relaxed 5 of the proposed structures.", "reaction": "WOF4(g) → WOF4*", "its_energy_eV": {"covered": {"rev-vdW-DF2": -0.68, "r²SCAN+rVV10": -0.8, "optB88-vdW": -0.83, "RPBE": -0.05, "range": "0.78 eV, 132% of their mean size (0.15 eV without RPBE)", "signs": "agree"}, "clean": {"rev-vdW-DF2": -0.56, "r²SCAN+rVV10": -0.63, "optB88-vdW": -0.69, "RPBE": -0.02}}, "rise_from_the_clean_face_eV": {"rev-vdW-DF2": -0.13, "r²SCAN+rVV10": -0.17, "optB88-vdW": -0.14, "RPBE": -0.03, "range": "0.14 eV, 119% of their mean size (0.04 eV without RPBE)", "signs": "too near zero to tell"}, "in_rev-vdW-DF2": {"bonded": "W to 1 Si", "bonded_on_the_clean_face": "W to 1 Si", "bonds_to_the_slab_Å": {"W1–Si(l)": [3.05]}, "own_bonds_Å": {"W1–F2": 1.89, "W1–F3": 1.88, "W1–F4": 1.87, "W1–F5": 1.87, "W1–O6": 1.7}, "bader_charge_e": -0.24, "bader_charges_e": {"W1": 3.02, "F2": -0.64, "F3": -0.64, "F4": -0.61, "F5": -0.61, "O6": -0.75}, "work_function_eV": {"the_layer_alone": 4.77, "with_it": 5.42}, "wavenumbers_cm-1": "15 19 32 47 81 87 169 198 199 242 274 276 296 591 626 634 670 1000", "structure_Å": "W1 0.00 0.00 4.94; F2 1.83 -0.02 4.46; F3 -0.10 1.66 4.06; F4 -1.85 -0.15 4.75; F5 0.10 -1.86 5.16; O6 0.12 0.51 6.55; Si(l) -0.07 -1.10 2.09"}, "doubts": ["Some of these results are doubtful; see the notes after them."], "notes_on_the_results": {"doubts": ["In rev-vdW-DF2 3 of 5 starts of WOF4* didn't stay as they were. The lowest of those moved an atom of the surface by 1.7 Å, 0.17 eV above the given state."]}, "run_times": ["a search for a fragment's layers with the learned potential PET-MAD (113 atoms): 3,032 s on 16 vCPUs (AMD EPYC).", "anneals by molecular dynamics, and relaxations with a learned potential, and not DFT (102 atoms): 103 s on one shared H100.", "relaxations with a learned potential, and not DFT, 2 runs (102 to 108 atoms): 2 to 23 s each on one shared H100.", "rev-vdW-DF2 relaxation of a slab in our DFT code, 9 runs (102 to 108 atoms): 54 to 692 s each on 16 vCPUs (AMD EPYC, Intel Xeon).", "rev-vdW-DF2 single point on a slab in our DFT code, with a search for lower electronic states, 4 runs (102 to 108 atoms): 28 to 306 s each on 16 vCPUs (AMD EPYC, Intel Xeon).", "a search for a fragment's poses with the learned potential PET-MAD (108 atoms): 1,060 s on 16 vCPUs (AMD EPYC).", "r²SCAN+rVV10 single point on a slab in our DFT code, with a search for lower electronic states, 2 runs (102 to 108 atoms): 121 to 154 s each on 16 vCPUs (AMD EPYC).", "optB88-vdW single point on a slab in our DFT code, with a search for lower electronic states, 2 runs (102 to 108 atoms): 45 to 54 s each on 16 vCPUs (AMD EPYC).", "RPBE single point on a slab in our DFT code, with a search for lower electronic states, 2 runs (102 to 108 atoms): 46 to 51 s each on 16 vCPUs (AMD EPYC).", "rev-vdW-DF2 force constants of an adsorbate by finite differences in our DFT code (108 atoms): 426 s on 16 vCPUs (AMD EPYC)."]}